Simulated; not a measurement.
{"formula": "ScMn2Ga5", "space_group": "I4/mmm", "property": "surface energy and work function", "of": {"face": "(1 0 1)", "termination": "half a plane of Ga, with Ga at 0.52 Å and Mn at 1.00 Å beneath it as cut"}, "method": {"name": "r²SCAN on a slab", "program": "dft", "known_error": "In our r²SCAN tests on four faces of Fe and Ni, work functions were 0.25 to 1.0 eV too low, and Fe's mean surface energy matched measurement; other magnets' are untested."}, "notes": ["The slab was started in the crystal's magnetic order, and no other was tried at the face.", "The surface stress is rough: in our test on one face of a metal, it went from 0.8 to 1.9 N/m with the mesh and the thickness.", "The moments are sizes, for each element's outermost atoms, however deep those lie. Each is within a sphere whose radius is about 0.4 of its atom's shortest bond, so a change in that bond at the face changes the value by that alone.", "The cut leaves half of one plane on each side, and a face that ends in a whole plane can have very different values.", "The cut breaks 24.8 Ga–Ga (2.81 to 2.91 Å), 12.4 Mn–Ga (2.60 to 2.77 Å), 12.4 Sc–Ga (2.81 to 2.91 Å) and 6.2 Mn–Mn (2.82 Å) bonds per nm², for the two new faces together.", "The slab is bare and stoichiometric. A learned potential (PET-OMat) chose its cut and starting positions, from which r²SCAN relaxed it. A reconstruction may have been missed, and no other thickness was tried.", "The remaining notes are on the crystal's structure and ground state.", "r²SCAN can give a metal moments that are too large, or that the real one lacks, and can choose the wrong order."], "structure": {"cell": {"a": 3.974, "c": 15.739}, "sites": [["Sc", "2a", 0, 0, 0], ["Mn", "4e", 0, 0, 0.2416], ["Ga", "2b", 0, 0, 0.5], ["Ga", "8g", 0, 0.5, 0.1354]], "relaxed_in": "r²SCAN", "starting_structure": "a calculated one from the Alexandria database", "slab": {"atoms": 96, "thickness_A": 11.6, "surface_cell": {"a": 7.95, "b": 16.23, "gamma": 90.0}}}, "values": {"surface_energy_J_per_m2": 1.21, "work_function_eV": 4.42, "tensile_surface_stress_averaged_over_directions_N_per_m": 1.2, "outer_atoms_move_out_from_slab_middle_A": {"Ga": -0.08}, "moment_within_spheres_of_topmost_atoms_μB": {"Mn": 3.83}, "their_moment_within_spheres_in_the_crystal_μB": {"Mn": 3.4}}, "ground_state": {"method": "r²SCAN", "program": "dft", "energy_above_hull_meV_per_atom": 6, "magnetic_order": "antiferromagnetic"}, "notes_on_the_results": {"notes": ["Another cut of this face gives 1.25 J/m², as the mean of its two sides."]}, "run_times": {"this_property": ["The learned potential PET-OMat, first guess at the structure, which DFT may not use (16 atoms): 10 s on 4 vCPUs (AMD EPYC).", "The learned potential PET-OMat, screening and relaxations of candidate slabs, 4 runs (at most 96 atoms): from 43 s (1 face) to 3.8 min (13 faces) on 16 vCPUs, summing to 6.9 min.", "r²SCAN relaxation in a fixed cell (16 atoms, 100 k-points, spin-polarised, cell with vacuum, 5 steps): 74 s on 4 vCPUs (Intel Xeon 6975P-C).", "r²SCAN relaxation in a fixed cell (96 atoms, 15 k-points, spin-polarised, cell with vacuum, 6 steps): 7.2 min on 16 vCPUs (AMD EPYC).", "r²SCAN single point (16 atoms, 196 k-points, spin-polarised, cell with vacuum): 62 s on 4 vCPUs (Intel Xeon 6975P-C).", "r²SCAN single point, 3 runs (spin-polarised): from 3 s (16 atoms, 980 k-points) to 13 s (96 atoms, 28 k-points, cell with vacuum) on one H100 GPU, summing to 24 s.", "r²SCAN relaxation in a fixed cell, 2 runs (spin-polarised, cell with vacuum, 6 steps): 6.7 min (64 atoms, 20 k-points) and 7.6 min (48 atoms, 30 k-points) on 16 vCPUs (Intel Xeon).", "r²SCAN single point, 3 runs (spin-polarised): from 1.9 min (48 atoms, 56 k-points, cell with vacuum) to 9.7 min (64 atoms, 42 k-points, cell with vacuum) on 16 vCPUs, summing to 14 min.", "r²SCAN single point (16 atoms, 952 k-points, spin-polarised): 5.4 min on 4 vCPUs (AMD EPYC).", "Together these used 12 vCPU-hours and 24 s of an H100.", "These runs were for 4 cuts of its faces together."]}}